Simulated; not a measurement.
{"formula": "In2O3", "space_group": "Ia-3", "property": "a dopant's or impurity's charge states, levels and formation energy", "of": {"defect": "interstitial Na"}, "series": ["Guests between the atoms in In2O3 (Ia-3)", "Na between the atoms in different crystals"], "results": {"r²SCAN": {"method": {"name": "r²SCAN supercell at one k-point, searched from several starting structures in PBEsol, corrected for its size, and set against HSE06's band edges, with the energies of the states that are stable or nearly so from a larger supercell of 160 atoms", "program": "VASP 6.6.1 for the supercells and the alignment of the band edges, and our DFT code for the host's permittivities, gap in HSE06 and competing phases, with our own scripts for the search, the relaxations and the size correction", "known_error": "As it's run here, against 10 measured levels of interstitials (all in Si or Ge), this method was 0.08 eV off on average, or 7% of the gap (18% at worst), where guessing mid-gap is 27% off. Any that it didn't find in the gap (2) count as at its edge. That passed our mark. The tests of the method as it's run here weren't blind: the calculation, and our rules for which values count, were refined after results on those cases had been seen, though nothing was fitted to them. Formation energies were checked only for 8 interstitial 3d metals in Si, and were 0.43 eV (16%) from measured ones on average, and mostly too low.", "formation_energies": "They are VASP's, all raised by 0.02 eV, which is our DFT code's difference from it on single points at a charge of +1, each with its own elements. That is because VASP's PAW files here are lighter."}, "values": {"host_band_gap_in_HSE06_eV": 2.6, "stable_charges": [1, 0], "transition_levels": [{"charges": "+1/0", "rests_on": "a hydrogen-like model with r²SCAN's band mass", "above_valence_band_eV": 2.58, "below_conduction_band_eV": 0.03, "kind": "shallow donor"}], "formation_energy_with_fermi_level_at_valence_band_top_eV": {"+1": -0.95, "0": 1.63}, "formation_energy_with_fermi_level_in_mid_gap_eV": 0.35, "growth_for_these_energies": {"favours_the_defect": "most", "chemical_potentials_from_elements_at_0_K_eV": {"Na": -1.35}, "in_equilibrium_with": ["solid InO from Alexandria", "solid NaInO₂ from the Materials Project"]}}, "bader_charges": {"method": "Bader's partition of r²SCAN's density in our DFT code, on VASP's structures and spins, in units of e. They are usually much smaller than formal charges.", "by_the_cell's_charge": {"+1": {"guest": 0.83, "nearest_neighbours": [{"element": "In", "count": 4, "mean_charge": 1.92, "in_the_perfect_crystal": 1.96}, {"element": "O", "count": 6, "mean_charge": -1.32, "in_the_perfect_crystal": -1.3}]}}}, "second_code": {"method": "Our DFT code repeated the stable states in r²SCAN as single points on VASP's structures and spins, with its own PAW files and its own energies of the elements. It then searched each for a lower electronic state, with the spin free and the atoms held. The structures, the band edges, any change in a larger supercell and any hydrogen-like estimate are taken from the first calculation, so those aren't checked.", "formation_energy_from_the_elements_in_mid_gap": {"VASP_eV": -1.02, "dft_eV": -1.0, "difference_as_percent": 1.8}, "search_by_charge": {"+1": "It found no state more than 0.05 eV lower."}}}, "HSE06": {"method": {"name": "HSE06 supercell at one k-point, with the atoms relaxed from where r²SCAN left them after a search in PBEsol, and corrected for its size, with r²SCAN's changes of energy in a larger supercell of 160 atoms", "program": "Our DFT code, after the semilocal runs in VASP 6.6.1, with our own scripts for the search, the relaxations and the size correction", "known_error": "As it's run here, against 9 measured levels of interstitials (all in Si or Ge), this method was 0.13 eV off on average, or 12% of the gap (28% at worst), where guessing mid-gap is 26% off. Any that it didn't find in the gap (2) count as at its edge. That missed our pass mark, since it lacked over a fifth of the levels. It gave no value for 1 more. The tests of the method as it's run here weren't blind: the calculation, and our rules for which values count, were refined after results on those cases had been seen, though nothing was fitted to them."}, "values": {"host_band_gap_eV": 2.61, "stable_charges": [1, 0], "transition_levels": [{"charges": "+1/0", "rests_on": "a hydrogen-like model with r²SCAN's band mass", "above_valence_band_eV": 2.58, "below_conduction_band_eV": 0.03, "kind": "shallow donor"}]}}, "DD-RSH-CAM": {"method": {"name": "DD-RSH-CAM supercell at one k-point, with the atoms relaxed from where r²SCAN left them after a search in PBEsol, and corrected for its size, with r²SCAN's changes of energy in a larger supercell of 160 atoms", "program": "Our DFT code, after the semilocal runs in VASP 6.6.1, with our own scripts for the search, the relaxations and the size correction", "known_error": "As it's run here, against 9 measured levels of interstitials (all in Si or Ge), this method was 0.23 eV off on average, or 20% of the gap (54% at worst), and mostly too high, where guessing mid-gap is 26% off. Any that it didn't find in the gap (2) count as at its edge. That missed our pass mark, since it lacked over a fifth of the levels. It gave no value for 1 more. The tests of the method as it's run here weren't blind: the calculation, and our rules for which values count, were refined after results on those cases had been seen, though nothing was fitted to them."}, "values": {"host_band_gap_eV": 3.68, "stable_charges": [1, 0], "transition_levels": [{"charges": "+1/0", "rests_on": "a hydrogen-like model with r²SCAN's band mass", "above_valence_band_eV": 3.65, "below_conduction_band_eV": 0.03, "kind": "shallow donor"}]}}}, "agreement": "The functionals r²SCAN, HSE06 and DD-RSH-CAM agree that this defect can turn positive (a donor level), and that it is stable at a charge of +1 and 0. A level counts here however deep it is, and needn't dope the crystal. The one level that can be compared is (+1/0): r²SCAN, HSE06 and DD-RSH-CAM make it shallow by the same hydrogen-like model, and differ by under 1% of the gap. These results aren't independent: the hybrids start from r²SCAN's structures and spins, or from each other's, and try no other charge, and r²SCAN takes HSE06's band edges.", "formation_energy_from_the_elements_in_mid_gap": {"about": "The guest comes from its element at 0 K, and any atom that it replaces returns to its own, so no compound limits their chemical potentials. The Fermi level is in the middle of HSE06's gap, and each method has its own lowest charge there. The elements have r²SCAN's structures and magnetic orders in each method, but for weak moments and moves worth under 0.05 eV, and any change that r²SCAN found in a larger supercell is added in each. Unless it's noted otherwise, the r²SCAN and rev-vdW-DF2 values are VASP's, shifted by our DFT code's difference from it on single points in r²SCAN. The HSE06 value comes from the same code and supercells as its levels, with no dispersion forces. The rev-vdW-DF2 value comes from single points in VASP on r²SCAN's structures and spins, at each charge within 0.5 eV of the lowest in r²SCAN. HSE06's and rev-vdW-DF2's formation energies haven't been checked against measurements.", "r²SCAN": {"program": "VASP, shifted towards our DFT code", "charge": 1, "energy_eV": -1.0}, "HSE06": {"program": "our DFT code", "charge": 1, "energy_eV": -0.73, "by_charge_with_fermi_level_at_valence_band_top_eV": {"+1": -2.03}}, "rev-vdW-DF2": {"program": "VASP, shifted towards our DFT code", "charge": 1, "energy_eV": -0.83}, "agreement": {"on_the_sign": "they agree", "spread_eV": 0.27, "spread_as_percent_of_the_mean_size": 32}}, "explaining_quantities": {"about": "These are for the first supercell, and the charges that came out stable, except those whose energy is only an estimate. Each functional relaxes from the last one's structure, and stops once it's predicted to gain under 8 meV more (16 in r²SCAN, after its first step), so distances may be a few hundredths of an Å off its own minimum, or still the last one's. One k-point can split bonds that should be equal, by as much as 6% for a soft centre in a narrow gap, and so a splitting of that size doesn't show a real distortion. A guest's move off its site may be false too. Orbitals are Kohn–Sham ones at the supercell's one k-point, which misses the band edges, and count from that functional's own valence-band top with no correction for the cell's charge, so they aren't transition levels. The nearest atoms needn't all be bonded.", "host_band_edges_on_r²SCAN's_structure_with_the_mean_potentials_aligned": {"r²SCAN": {"valence_band_top_eV": 0.0, "conduction_band_bottom_eV": 1.66}, "HSE06": {"valence_band_top_eV": -0.75, "conduction_band_bottom_eV": 1.85}}, "host_static_permittivity_in_r²SCAN_principal_values": [10.5, 10.5, 10.5], "r²SCAN": {"moments_and_shares": "within VASP's atomic spheres", "by_charge": {"+1": {"nearest_atoms_Å": {"O": [2.26, 2.26, 2.26, 2.29, 2.29, 2.29], "In": [2.57, 2.57, 2.57, 2.58]}, "largest_move_of_a_host_atom_Å": 0.29, "the_cell's_moment_μB": 0, "highest_filled_orbital": {"eV": -0.08, "percent_on_the_guest": 0}, "lowest_empty_orbital": {"eV": 2.53, "percent_on_the_guest": 0}}}}, "HSE06": {"moments_and_shares": "Hirshfeld's and Voronoi's, in our DFT code", "by_charge": {"+1": {"nearest_atoms_Å": {"O": [2.27, 2.27, 2.27, 2.31, 2.31, 2.31], "In": [2.57, 2.57, 2.57, 2.58]}, "largest_move_of_a_host_atom_Å": 0.29, "the_cell's_moment_μB": 0, "highest_filled_orbital": {"eV": -0.08, "percent_on_the_guest": 0}, "lowest_empty_orbital": {"eV": 3.47, "percent_on_the_guest": 1}}}}, "DD-RSH-CAM": {"moments_and_shares": "Hirshfeld's and Voronoi's, in our DFT code", "by_charge": {"+1": {"nearest_atoms_Å": {"O": [2.27, 2.27, 2.27, 2.31, 2.31, 2.31], "In": [2.56, 2.56, 2.56, 2.57]}, "largest_move_of_a_host_atom_Å": 0.28, "the_cell's_moment_μB": 0, "highest_filled_orbital": {"eV": -0.09, "percent_on_the_guest": 0}, "lowest_empty_orbital": {"eV": 4.58, "percent_on_the_guest": 1}}}}}, "structure": {"host": {"relaxed_in": "r²SCAN", "relaxed_by": "our DFT code", "cell": {"a": 10.157}, "sites": [["In", "8a", 0, 0, 0], ["In", "24d", 0.2839, 0, 0.25], ["O", "48e", 0.0954, 0.1401, 0.6322]], "starting_structure": "a measured one from the Crystallography Open Database"}, "defect_in_r²SCAN": {"supercell_vectors_Å": [[0.0, 0.0, -10.157], [0.0, 10.157, 0.0], [10.157, 0.0, 0.0]], "the_16_nearest_atoms_from_the_guest_by_charge_Å": {"+1": [["O", 0.01, -2.26, 0.07], ["O", -2.26, 0.07, 0.01], ["O", 0.07, 0.01, -2.26], ["O", 0.02, -0.34, 2.27], ["O", -0.34, 2.27, 0.02], ["O", 2.27, 0.02, -0.34], ["In", 1.66, -1.45, 1.33], ["In", 1.32, 1.66, -1.45], ["In", -1.45, 1.33, 1.66], ["In", -1.49, -1.49, -1.49], ["O", 2.8, 0.07, 2.42], ["O", 0.07, 2.42, 2.8], ["O", 2.42, 2.8, 0.07], ["O", -2.78, -2.7, -0.34], ["O", -0.34, -2.78, -2.7], ["O", -2.7, -0.34, -2.78]]}}}, "notes": {"on all the methods": ["Charges from +1 to −1 were calculated, in a supercell of 80 atoms whose images lie 10.2 Å apart. There, at one mean-value k-point, away from Γ, VASP relaxed 20 defect structures with PBEsol, and then, with r²SCAN, the best at each charge that the defect held. A relaxation stops, often at its first step in the second functional, once it is predicted to gain under 4 meV more in the first or 8 meV in the second (16 after its first step), and that gain is counted. One that runs out of steps may have up to 50 meV left. The size correction (after Kumagai and Oba) uses a static permittivity of 10.5. Of the structures in PBEsol, 12 began from random places, at a charge of +1. Where PBEsol left other forms near the best there, the lowest few were relaxed in r²SCAN too. That stage found no clearly lower state that is counted.", "Only its likeliest places and some random ones were calculated, so a lower one may have been missed.", "A guest that takes a host atom's site, and leaves that atom between the others, can count as this defect too, but the search often misses such forms. The values aren't compared with those of the two as separate defects, which may cost less.", "Only the nearest neighbours are listed, so longer bonds may be left out.", "Every value leaves out spin–orbit coupling, which in r²SCAN hardly changes the host's gap.", "The host was relaxed with its symmetry kept. On a coarser k-mesh that both codes took, VASP's gap with the supercell's PAW files differs from our DFT code's in HSE06 by +0.003 eV (+0.1%), and in DD-RSH-CAM by −0.003 eV (−0.1%).", "DD-RSH-CAM's share of exact exchange comes from the electronic permittivity in r²SCAN, and wasn't made self-consistent. Fitted to the screening in the random-phase approximation on r²SCAN's bands, its inverse range is 1.40 Å⁻¹.", "The search can still miss a lower structure. In 91 settled defects of a random sample, twelve further random starting structures at each charge that they held lowered the least energy at some Fermi level by over 0.1 eV in 11, in r²SCAN's first supercell. The median of those falls was 0.4 eV (17% of the gap), and the largest 1.9 eV. Counting unstable charges too, 27 of 424 states fell by over 0.1 eV. This record's values include no such further random structures.", "To scale any error here, 0.1 eV is 3.8% of this crystal's gap in HSE06. The tests and other runs of ours that the methods' notes cite mostly used earlier builds of the programs."], "on r²SCAN": ["Aligned by the mean electrostatic potential, HSE06's valence-band top lies 0.75 eV below r²SCAN's, and its conduction-band bottom 0.19 eV above r²SCAN's, whose gap is 1.66 eV with the supercell's settings. Unless it is said below, a deep level stays put while those edges move, so its depth changes by that edge's shift.", "With r²SCAN, VASP also relaxed the states that are stable or nearly so in a larger supercell, of 160 atoms whose images lie 14.4 Å apart, and corrected them likewise. That changed their energies by 0.00 eV at +1. The results include those changes, while the structures are the first cell's. Any other charge takes the change of the nearest one that was repeated. Counting from the valence-band top, the first cell alone gave (+1/0) shallow, about 0.026 eV from the conduction-band bottom by a hydrogen-like model.", "The level (+1/0) is shallow: no deeper state of its electron was found by a search that began in PBEsol, and a hydrogen-like model with a calculated band mass of 0.21 free-electron masses binds it by roughly 0.026 eV.", "At a charge of +1, it has 6 O at 2.26 to 2.29 Å and 4 In at 2.57 Å.", "From its element at 0 K, whatever else that would form, it costs 1.35 eV less.", "O₂ is taken as no richer than at 1000 K and 1 bar, and all else is at 0 K. With the Fermi level less than 0.95 eV above the valence-band top its energy is below zero, so it would form until it had pushed the Fermi level back.", "HSE06 often makes so wide a gap too narrow, by a few tenths of an eV or, in the widest, by over 2 eV, so levels may lie further from one edge or both than is given, and one just inside the true gap may be missed. The edges' error also passes into the formation energies of charged states, and of those with a shallow or localised carrier.", "The chemical potentials rest on energies at 0 K in r²SCAN, by our DFT code, of the elements, the host and any competing phases, each relaxed within its symmetry and searched for lower magnetic states in small cells. Those phases were picked from lists of known and predicted crystals by earlier calculations and learned potentials' estimates, so one may have been missed. Unmeasured cells that seem to be only the host with a little of the guest weren't counted.", "The potentials depend on a compound of which our lists have no measured structure. If it isn't really so stable, the defect would usually cost less."], "on HSE06": ["Our DFT code then relaxed the perfect cell and two of the defect's structures in HSE06, on the same lattice. The perfect cell's atoms hardly moved. The valence-band top and the gap of 2.61 eV are HSE06's by our DFT code for the crystal's own cell, whose atoms were relaxed likewise, but on a k-mesh and with its symmetry kept. That hardly changed the gap.", "At each structure's end our DFT code searched for a lower electronic state, with the net spin free. The atoms were held in that search, so it can miss a state that is lower only once they have moved. For the states that count it found none more than 0.03 eV lower.", "With r²SCAN, VASP also relaxed the states that are stable or nearly so in a larger supercell, of 160 atoms whose images lie 14.4 Å apart, and corrected them likewise. That changed their energies by 0.00 eV at +1. HSE06 wasn't run in that cell, and its energies at those charges are given the same changes. Any other charge takes the change of the nearest one that was repeated.", "As the Fermi level rises through the gap, the defect's charge goes from +1 to 0. (+1/0) is shallow: no deeper state of its electron was found, and a hydrogen-like model with a calculated band mass of 0.21 free-electron masses binds it by roughly 0.026 eV. No negative state was found to be stable in the gap.", "Counting from the valence-band top, the study from r²SCAN's energies, in the same gap, has (+1/0) shallow, about 0.026 eV from the conduction-band bottom by a hydrogen-like model.", "At a charge of +1, it has 6 O at 2.27 to 2.31 Å and 4 In at 2.57 Å.", "In HSE06 some of the charge is in a band at a charge of 0, so that state is left out.", "The defect's own relaxation in HSE06 gained 0.02 eV at +1.", "These further numbers aren't settled. A state at a charge of 0 isn't counted, since some of the charge is in a band. If it is counted, then by HSE06's own states, at +1 and 0, (+1/0) lies 0.62 eV inside the conduction band. The energy of so spread an electron depends on the cell. At its one k-point, the perfect crystal's lowest empty level lies 0.93 eV above the conduction-band bottom, and the electron gains up to 0.12 eV by exchange with itself.", "A shallow level's depth isn't the hybrid's own, since the model takes the mass and permittivity that the study in r²SCAN used. HSE06 often makes so wide a gap too narrow, by a few tenths of an eV or, in the widest, by over 2 eV, so levels may lie further from one edge or both than is given, and one just inside the true gap may be missed."], "on DD-RSH-CAM": ["Our DFT code then relaxed the perfect cell and two of the defect's structures in DD-RSH-CAM, on the same lattice. The perfect cell's atoms moved by up to 0.01 Å, which gained 0.03 eV, and the defect's structures were given the same moves beforehand. The valence-band top and the gap of 3.68 eV are DD-RSH-CAM's by our DFT code for the crystal's own cell, whose atoms were relaxed likewise, but on a k-mesh and with its symmetry kept. That hardly changed the gap. DD-RSH-CAM's share of exact exchange falls from 100% at short range to 23% at long range, which is the inverse of the crystal's electronic permittivity, and is half way between at 0.3 Å.", "At each structure's end our DFT code searched for a lower electronic state, with the net spin free. The atoms were held in that search, so it can miss a state that is lower only once they have moved. For the states that count it found none more than 0.03 eV lower.", "With r²SCAN, VASP also relaxed the states that are stable or nearly so in a larger supercell, of 160 atoms whose images lie 14.4 Å apart, and corrected them likewise. That changed their energies by 0.00 eV at +1. DD-RSH-CAM wasn't run in that cell, and its energies at those charges are given the same changes. Any other charge takes the change of the nearest one that was repeated.", "As the Fermi level rises through the gap, the defect's charge goes from +1 to 0. (+1/0) is shallow: no deeper state of its electron was found, and a hydrogen-like model with a calculated band mass of 0.21 free-electron masses binds it by roughly 0.026 eV. No negative state was found to be stable in the gap.", "Counting from the valence-band top, the study from r²SCAN's energies, in HSE06's gap of 2.6 eV, has (+1/0) shallow, about 0.026 eV from the conduction-band bottom by a hydrogen-like model.", "At a charge of +1, it has 6 O at 2.27 to 2.31 Å and 4 In at 2.56 Å.", "In DD-RSH-CAM some of the charge is in a band at a charge of 0, so that state is left out.", "The defect's own relaxation in DD-RSH-CAM gained 0.02 eV at +1.", "These further numbers aren't settled. A state at a charge of 0 isn't counted, since some of the charge is in a band. If it is counted, then by DD-RSH-CAM's own states, at +1 and 0, (+1/0) lies 0.36 eV inside the conduction band. The energy of so spread an electron depends on the cell. At its one k-point, the perfect crystal's lowest empty level lies 0.96 eV above the conduction-band bottom, and the electron gains up to 0.41 eV by exchange with itself.", "A shallow level's depth isn't the hybrid's own, since the model takes the mass and permittivity that the study in r²SCAN used. In our tests on oxides of Zn, Cd or main-group metals, DD-RSH-CAM's gap was usually wider than the measured one, in nine of them by 0.7 eV on average. So this gap may be too wide, and levels may lie nearer one edge or both than is given."]}, "run_times": ["HSE06 single point, with a search for lower states, in our DFT code (80 atoms): 14 s on one H100.", "HSE06 relaxation, with a search for lower states, in our DFT code, 3 runs (80 to 81 atoms): 13 to 23 s each on one H200.", "HSE06 band edges of the host in our DFT code (40 atoms): 54 s on 16 vCPUs (AMD EPYC).", "HSE06 relaxation of the host's own cell in our DFT code (40 atoms): 105 s on 8 vCPUs (AMD EPYC).", "HSE06 band edges of the host in our DFT code (40 atoms): 225 s on 8 vCPUs (Intel Xeon).", "DD-RSH-CAM single point, with a search for lower states, in our DFT code (80 atoms): 454 s on 8 vCPUs (AMD EPYC).", "DD-RSH-CAM relaxation, with a search for lower states, in our DFT code (80 atoms): 398 s on 8 vCPUs (AMD EPYC).", "DD-RSH-CAM band edges of the host in our DFT code (40 atoms): 102 s on 16 vCPUs (AMD EPYC).", "DD-RSH-CAM relaxation of the host's own cell in our DFT code (40 atoms): 226 s on 8 vCPUs (Intel Xeon).", "DD-RSH-CAM band edges of the host in our DFT code (40 atoms): 318 s on 8 vCPUs (AMD EPYC).", "DD-RSH-CAM relaxation, with a search for lower states, in our DFT code, 2 runs (81 atoms): 27 to 31 s each on one H200.", "HSE06 single point of a reference in our DFT code (1 atoms): 18 s on 8 vCPUs (AMD EPYC).", "r²SCAN single point, with a search for lower states, in our DFT code, 2 runs (80 to 81 atoms): 42 to 67 s each on 8 vCPUs (AMD EPYC, Intel Xeon).", "r²SCAN single point of a reference in our DFT code (1 atoms): 4 s on 8 vCPUs (AMD EPYC)."]}